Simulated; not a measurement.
{"formula": "Cu2InAlSe4", "space_group": "I-4", "property": "surface energy and band edges", "of": {"face": "(1 1 2)", "terminations": ["Cu2InAl, with Se at 0.68 Å beneath it as cut", "3 Se, with Se at 0.19 Å beneath it as cut"]}, "method": {"name": "r²SCAN on a slab", "program": "dft"}, "notes": ["The cut breaks 3.6 Cu–Se (2.42 to 2.43 Å), 1.8 Al–Se (2.41 Å) and 1.8 In–Se (2.61 Å) bonds per nm², for the two new faces together.", "The slab's two sides differ, so its energy and stress are their means, and any pair of numbers is in the order of the terminations.", "The slab is bare and stoichiometric. A learned potential (PET-OMat) chose its cut.", "The remaining notes are on the crystal's structure and ground state.", "r²SCAN puts Cu's and Ag's filled d levels too high, so such a compound's gap is typically 0.6 to 1.1 eV too narrow, and can close."], "caution": "Some of these results are doubtful; see the notes after them.", "structure": {"cell": {"a": 5.697, "c": 11.364}, "sites": [["Cu", "2a", 0, 0, 0], ["Cu", "2c", 0, 0.5, 0.25], ["In", "2b", 0, 0, 0.5], ["Al", "2d", 0, 0.5, 0.75], ["Se", "8g", 0.2337, 0.2368, 0.8681]], "relaxed_in": "r²SCAN", "starting_structure": "a calculated one from the Materials Project", "slab": {"atoms": 48, "thickness_A": 19.7, "surface_cell": {"a": 6.97, "b": 8.06, "gamma": 90.0}}}, "values": {"mean_surface_energy_J_per_m2": null, "ionisation_energy_eV": null, "electron_affinity_eV": null}, "ground_state": {"method": "r²SCAN", "program": "dft", "energy_above_hull_meV_per_atom": 4, "magnetic_order": "none"}, "notes_on_the_results": {"notes": ["As cut, the slab seems to have an electric field inside, from a polar cut or from charge that passes between its sides, and it wasn't relaxed. Another termination of this face needn't have one. Such a field tilts a slab's levels, and makes its energy depend on its thickness. So its figures are unreliable, and none is given as a value."], "on_the_method": {"known_error": "None applies, since it gives no value."}}, "run_times": {"this_property": ["The learned potential PET-OMat, first guess at the structure, which DFT may not use (8 atoms): 10 s on 4 vCPUs (AMD EPYC).", "The learned potential PET-OMat, screening and relaxations of candidate slabs, 4 runs (at most 128 atoms): from 56 s (1 face) to 6.5 min (14 faces) on 16 vCPUs (AMD EPYC), summing to 11 min.", "r²SCAN single point, 22 runs: from 21 s (48 atoms, 3 k-points, cell with vacuum) to 17 min (144 atoms, 20 k-points, cell with vacuum) on 16 vCPUs (AMD EPYC), summing to 53 min.", "r²SCAN single point, 7 runs: from 28 s (8 atoms, 225 k-points) to 57 s (24 atoms, 9 k-points, cell with vacuum) on 4 vCPUs (AMD EPYC), summing to 5.1 min.", "r²SCAN relaxation in a fixed cell, 8 runs (cell with vacuum): from 39 s (32 atoms, 16 k-points, 4 steps) to 2.5 min (72 atoms, 8 k-points, 6 steps) on 16 vCPUs (AMD EPYC), summing to 10 min.", "r²SCAN single point with band energies, 4 runs (cell with vacuum): from 1.7 min (32 atoms, 25 k-points, bands at 29 k-points) to 7.3 min (72 atoms, 10 k-points, bands at 22 k-points) on 16 vCPUs (AMD EPYC), summing to 13 min.", "r²SCAN single point with band energies, 2 runs (8 atoms, bands at 1 k-point): 11 s (75 k-points) and 13 s (5×5×5 k-mesh) on 4 vCPUs (AMD EPYC).", "HSE06 single point (8 atoms, 75 k-points): 17 s on 16 vCPUs (AMD EPYC).", "HSE06 single point, 4 runs (cell with vacuum): from 8.5 min (24 atoms, 9 k-points) to 27 min (48 atoms, 3 k-points) on 16 vCPUs (AMD EPYC), summing to 63 min.", "Together these used 40 vCPU-hours.", "These runs were for 6 cuts of its faces together."]}}